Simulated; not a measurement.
{"formula": "Sr3Sc2HfAs6", "space_group": "C2/m", "property": "Bader charges", "method": {"name": "r²SCAN+rVV10, with Bader's analysis of the density", "program": "our DFT code", "known_error": "In our tests on over 100 crystals, our DFT code's and VASP's mean charges of an element differed by 0.01 e in the median, and by about 0.3 e at most, in perchlorates, where our DFT code's match a calculation with all the electrons."}, "notes": ["A Bader charge is not an oxidation state: in a salt it's usually smaller, and in an alloy it also counts how the atoms share the space.", "Our own script averages the atoms' charges, and gives any maximum of the density on a bond between two like atoms of a non-metal or metalloid to those atoms.", "Electrons between the atoms, as in an electride, count as an atom's unless the density has a maximum there.", "The values leave out spin–orbit coupling."], "values": {"mean_charges_e": {"Sr": 1.39, "Sc": 1.68, "Hf": 1.86, "As": -1.56}, "mean_basin_volumes_Å3": {"Sr": 19.1, "Sc": 11.5, "Hf": 14.6, "As": 33.9}}, "structure": {"cell": {"a": 7.01, "b": 12.158, "c": 7.375, "beta": 108.54}, "sites": [["Sr", "2a", 0, 0, 0], ["Sr", "4g", 0, 0.332, 0], ["Sc", "4h", 0, 0.1664, 0.5], ["Hf", "2d", 0, 0.5, 0.5], ["As", "4i", 0.241, 0, 0.7097], ["As", "8j", 0.2341, 0.3355, 0.7091]], "relaxed_in": "r²SCAN+rVV10", "starting_structure": "a calculated one from the Alexandria database"}, "ground_state": {"method": "r²SCAN+rVV10", "program": "our DFT code", "energy_above_hull_meV_per_atom": 84, "magnetic_order": "none"}, "run_times": {"this_property": ["Our DFT code, r²SCAN+rVV10 single point with Bader charges (12 atoms, 288 k-points): 32 s on 16 vCPUs (Intel Xeon)."]}}